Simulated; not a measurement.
{"formula": "Sn6As2Se3S", "space_group": "C2/m", "property": "Mössbauer parameters", "of": {"nucleus": "119Sn"}, "method": {"name": "r²SCAN+rVV10", "program": "dft", "known_error": "In our tests its isomer shifts missed 27 measured ones by 0.12 mm/s on average, and its splittings were typically a quarter off, and too large for tin(II)."}, "notes": ["The parameters are for atoms at rest. Velocities are for the γ ray of 23.87 keV. The splitting has the sign of eQVzz, for the excited level's tabulated quadrupole moment Q of −132 mb (Stone, IAEA, INDC(NDS)-0833, 2021). A site's number counts its element's sites in the structure's order.", "The isomer shift is against CaSnO₃ or SnO₂, from the density at the nucleus by a straight line that is fitted to the measured shifts of 27 sites. How well it ranks similar crystals hasn't been tested.", "Spin–orbit coupling is left out, which can move the gradients at and beside Sn. In our tests it moved some heavy elements' by next to nothing, and Bi's in Bi₂Se₃ by over half."], "structure": {"cell": {"a": 18.163, "b": 4.114, "c": 8.286, "beta": 103.9}, "sites": [["Sn", "4i", 0.1662, 0, 0.5911], ["Sn", "4i", 0.1708, 0, 0.0744], ["Sn", "4i", 0.4969, 0, 0.2549], ["As", "4i", 0.3347, 0, 0.167], ["Se", "2a", 0, 0, 0], ["Se", "4i", 0.3309, 0, 0.665], ["S", "2c", 0, 0, 0.5]], "relaxed_in": "r²SCAN+rVV10", "starting_structure": "a calculated one from the Alexandria database"}, "values": {"sites": {"Sn1": {"isomer_shift_mm_per_s": 3.19, "quadrupole_splitting_mm_per_s": -0.64, "Vzz_1e21_V_per_m2": 7.65, "asymmetry": 0.23, "Vzz_axis": "along its bonds to S and Se"}, "Sn2": {"isomer_shift_mm_per_s": 3.04, "quadrupole_splitting_mm_per_s": -0.22, "Vzz_1e21_V_per_m2": 2.53, "asymmetry": 0.51, "Vzz_axis": "at 73° to its shortest bond (to As)"}, "Sn3": {"isomer_shift_mm_per_s": 3.48, "quadrupole_splitting_mm_per_s": 0.7, "Vzz_1e21_V_per_m2": -8.45, "asymmetry": 0.02, "Vzz_axis": "along its bonds to As and Se"}}, "mean_isomer_shift_mm_per_s": 3.24}, "ground_state": {"method": "r²SCAN+rVV10", "program": "dft", "energy_above_hull_meV_per_atom": 66, "magnetic_order": "none"}, "notes_on_the_results": {"notes": ["At Sn1, a coarser mesh of k-points changes the quadrupole splitting by 0.04 mm/s.", "At Sn2, a coarser mesh of k-points changes the quadrupole splitting by 0.03 mm/s.", "By Löwdin's projections, Sn1's valence shell holds 1.75 s and 1.88 p electrons, of which the p orbital along the axis of Vzz holds 0.58 electrons, and the two across it 0.65 each on average; Sn2's valence shell holds 1.71 s and 1.95 p electrons, of which the p orbital along the axis of Vzz holds 0.64 electrons, and the two across it 0.66 each on average; Sn3's valence shell holds 1.82 s and 1.79 p electrons, of which the p orbital along the axis of Vzz holds 0.65 electrons, and the two across it 0.57 each on average. These counts move charge from anions to cations, so they compare only between sites with like neighbours, and to about 0.03 electron. In our tests an imbalance of under 0.2 electron followed the gradient poorly. In a few test crystals an s electron was worth about +3.6 mm/s of shift, and a p electron −0.4."]}, "run_times": {"this_property": ["r²SCAN+rVV10 single point with electric field gradients, 2 runs (12 atoms): 20 s (288 k-points) and 40 s (756 k-points) on 16 vCPUs (AMD EPYC).", "r²SCAN+rVV10 single point (12 atoms, 288 k-points): 28 s on 16 vCPUs (AMD EPYC).", "Together these used 23 vCPU-minutes."]}}